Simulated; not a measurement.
{"formula": "Fe2CoPt4Cu", "space_group": "P4mm", "property": "electric field gradients and quadrupole couplings", "method": {"name": "r²SCAN", "program": "dft", "known_error": "These runs use the DFT code's usual PAW data, as the ground state did."}, "notes": ["The gradients are for atoms at rest. Vzz is the tensor's principal value of largest size. A coupling is the size of eQVzz/h, for the isotope's tabulated quadrupole moment Q (Stone, IAEA, INDC(NDS)-0833, 2021). A site's number counts its element's sites in the structure's order.", "Spin–orbit coupling is left out, which can move the gradients at and beside Pt. In our tests it moved some heavy elements' by next to nothing, and Bi's in Bi₂Se₃ by over half.", "The gradients are those of the magnetic state, whose order, uneven filling of the orbitals or slight distortion can give a site a gradient or an asymmetry that the structure's symmetry forbids. Where it makes a site's atoms differ, the largest is given. An NQR line leaves out the hyperfine field of that order, which would split it.", "The remaining notes are on the crystal's structure and ground state.", "r²SCAN puts the magnetic metals Cr, Fe and Co too low in energy beside many of their compounds, so one that has been made can seem unstable, most of all where that element is among its competing phases.", "r²SCAN can give a metal moments that are too large, or that the real one lacks, and can choose the wrong order."], "structure": {"cell": {"a": 2.728, "c": 14.667}, "sites": [["Fe", "1a", 0, 0, 0], ["Fe", "1a", 0, 0, 0.2543], ["Co", "1a", 0, 0, 0.5065], ["Pt", "1b", 0.5, 0.5, 0.1275], ["Pt", "1b", 0.5, 0.5, 0.3813], ["Pt", "1b", 0.5, 0.5, 0.6272], ["Pt", "1b", 0.5, 0.5, 0.8763], ["Cu", "1a", 0, 0, 0.7513]], "relaxed_in": "r²SCAN", "starting_structure": "a calculated one, made by putting other elements into a structure from the Materials Project or the Crystallography Open Database and relaxing it with the learned potential PET-OMat"}, "values": {"sites": {"Fe1": {"Vzz_1e21_V_per_m2": 2.01, "asymmetry": 0.0}, "Fe2": {"Vzz_1e21_V_per_m2": 2.62, "asymmetry": 0.0}, "Co": {"Vzz_1e21_V_per_m2": -6.4, "asymmetry": 0.0, "isotope": "59Co", "quadrupole_coupling_size_MHz": 65.0, "highest_NQR_line_MHz": 13.9}, "Pt1": {"Vzz_1e21_V_per_m2": 7.37, "asymmetry": 0.0, "Vzz_axis": "along c"}, "Pt2": {"Vzz_1e21_V_per_m2": 9.11, "asymmetry": 0.0, "Vzz_axis": "along c"}, "Pt3": {"Vzz_1e21_V_per_m2": 9.32, "asymmetry": 0.0, "Vzz_axis": "along c"}, "Pt4": {"Vzz_1e21_V_per_m2": 12.2, "asymmetry": 0.0, "Vzz_axis": "along c"}, "Cu": {"Vzz_1e21_V_per_m2": -0.17, "asymmetry": 0.0, "isotope": "63Cu", "quadrupole_coupling_size_MHz": 0.906, "highest_NQR_line_MHz": 0.453}}}, "ground_state": {"method": "r²SCAN", "program": "dft", "energy_above_hull_meV_per_atom": 53, "magnetic_order": "ferromagnetic"}, "notes_on_the_results": {"notes": ["By Löwdin's projections in the DFT code, Pt2's d orbitals hold 9.05 electrons, and dxy + dx²−y² − (dxz + dyz)/2 − dz² is −0.05, with z along the axis of Vzz; Pt3's d orbitals hold 9.08 electrons, and dxy + dx²−y² − (dxz + dyz)/2 − dz² is −0.09, with z along the axis of Vzz; Pt4's d orbitals hold 9.10 electrons, and dxy + dx²−y² − (dxz + dyz)/2 − dz² is −0.07, with z along the axis of Vzz. These counts move charge from anions to cations, so they compare only between sites with like neighbours, and to about 0.03 electron. A positive imbalance makes Vzz more positive, but uneven p orbitals, which aren't counted, often outweigh it.", "The gradient at Pt1, Pt2, Pt3 and Pt4 is what is left of large parts that cancel.", "At Fe1, Fe2, Co and Cu, a coarser mesh of k-points may change the gradient by up to a quarter, or by 0.04 × 10²¹ V/m² where it is small.", "We haven't compared a gradient at Pt1, Pt2, Pt3 and Pt4 with measurement, so the known error doesn't cover it."]}, "run_times": {"this_property": ["r²SCAN single point with electric field gradients (8 atoms, 3,528 k-points, spin-polarised): 2.2 min on 16 vCPUs (Intel Xeon).", "r²SCAN single point with electric field gradients on a coarser k-mesh as a check (8 atoms, 1,734 k-points, spin-polarised): 3.5 min on 4 vCPUs (Intel Xeon).", "r²SCAN single point (8 atoms, 784 k-points, spin-polarised): 4.0 min on 4 vCPUs (AMD EPYC).", "Together these used 65 vCPU-minutes."]}}